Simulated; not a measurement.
{"formula": "SrNiCo2F8", "space_group": "P2/m", "property": "effective masses", "method": {"name": "r²SCAN+U without spin–orbit coupling or phonons, as the bare bands' conductivity masses, averaged over each edge's carriers at 300 K", "program": "The DFT code and BoltzTraP2 26.3.1"}, "notes": ["A carrier's mass is the harmonic mean over directions.", "The distance to the next band is the least at one k-point, among the states within 0.1 eV of the edge.", "The moments are held in their order, which a real crystal may have lost at 300 K. Another order, even of nearly the same energy, can halve or double a heavy mass.", "Values are capped at 50 mₑ. A heavier mass is only rough, and the interpolation's noise can make it far too light.", "These masses can depend strongly on the U, and with the same U two codes differed by a quarter in one of our tests. Real carriers in such a crystal may hop as small polarons, which are left out.", "The remaining notes are on the crystal's structure and ground state.", "In our tests on five chlorides and bromides, the gap in r²SCAN with a U was up to 1.5 eV too narrow. We have tested no fluoride, whose gap may be several eV too narrow.", "r²SCAN+U can choose the wrong magnetic order, or give one to a crystal that really has none."], "caution": "Some of these results are doubtful; see the notes after them.", "values": {"electron_mass_mₑ": "over 50", "electron_masses_by_direction_mₑ": {"normal to the bc plane": 23, "along c": "over 50", "along b": "over 50"}, "electron_density_of_states_mass_mₑ": 22, "effective_density_of_conduction_states_at_300_K_per_cm3": 2.6e+21, "distance_to_the_next_conduction_band_of_its_spin_eV": 0.0, "hole_mass_mₑ": 46, "hole_masses_by_direction_mₑ": {"at 4° from the normal to the ab plane": 17, "at 4° from a": "over 50", "along b": "over 50"}, "hole_density_of_states_mass_mₑ": 20, "effective_density_of_valence_states_at_300_K_per_cm3": 2.3e+21, "distance_to_the_next_valence_band_of_its_spin_eV": 0.0}, "structure": {"cell": {"a": 4.815, "b": 6.652, "c": 4.904, "beta": 91.54}, "sites": [["Sr", "1a", 0, 0, 0], ["Ni", "1b", 0, 0.5, 0], ["Co", "2l", 0.5, 0.265, 0.5], ["F", "2m", 0.3735, 0, 0.7046], ["F", "2n", 0.3181, 0.5, 0.7177], ["F", "4o", 0.1829, 0.2856, 0.229]], "relaxed_in": "r²SCAN+U (U = 2.4 eV on Ni and 2.3 eV on Co)", "starting_structure": "a calculated one from the Alexandria database"}, "ground_state": {"method": "r²SCAN+U", "program": "dft", "energy_above_hull_meV_per_atom": 75, "magnetic_order": "antiferromagnetic"}, "notes_on_the_results": {"notes": ["Electrons: 23.3 mₑ normal to the bc plane, 130 along c and 8800 along b, with a harmonic mean of 59. Their density-of-states mass, with all bands and valleys, is 22.0 mₑ. At the edge's own wavevector, the next band of its spin lies 0.03 eV higher. Among the states within 0.1 eV of the edge, that vertical distance falls to zero.", "Holes: 17.2 mₑ at 4° from the normal to the ab plane, 140 at 4° from a and 13000 along b, with a harmonic mean of 45.7. Their density-of-states mass, with all bands and valleys, is 20.1 mₑ. At the edge's own wavevector, the next band of its spin lies 0.06 eV lower. Among the states within 0.1 eV of the edge, that vertical distance falls to zero.", "The magnetic cell is twice as large as the crystal's primitive cell. That folds the bands, so the next band can be the same one, brought from another wavevector."], "on_the_method": {"known_error": "We have no test on magnets or on bands as narrow as its electrons' and holes', whose masses depend strongly on the functional and the U, and whose real carriers often hop as small polarons."}}, "run_times": {"this_property": ["r²SCAN+U single point with band energies, 4 runs (24 atoms, 120 k-points, spin-polarised): from 37 s (bands at 64 k-points) to 2.3 min (bands at 320 k-points) on 16 vCPUs (AMD EPYC), summing to 5.5 min.", "BoltzTraP2, band interpolation and Boltzmann transport (24 atoms, 16 bands, 126 irreducible k-points): 8 s on 4 vCPUs (AMD EPYC).", "Together these used 89 vCPU-minutes."]}}